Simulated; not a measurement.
{"formula": "RbK2Au3P2", "space_group": "R-3m", "property": "refractive index and optical absorption", "method": {"name": "r²SCAN+rVV10 by independent particles, moved to HSE06's gap, without excitons, local fields, phonons or spin–orbit coupling", "program": "dft", "known_error": "In our tests on 54 crystals with direct gaps over 1.2 eV, it missed the refractive index measured below the gap by 3% on average, while Abbe numbers were about a quarter too high, and absorption near the edge was often only half the measured."}, "notes": ["If p, d or f levels of Au form a band edge, spin–orbit coupling mixes them, which can shrink the spread between polarisations.", "The onsets share the error of HSE06's gap. In our tests on 150 semiconductors to which it gave 1 to 4 eV, HSE06 missed the measured gap by 0.3 eV on average, and was up to about 1 eV too narrow in ionic ones.", "Coordinates of k are in the reciprocal axes of the conventional cell.", "The remaining notes are on the crystal's structure and ground state.", "The gap in r²SCAN+rVV10 is typically 20 to 30% too narrow, by our tests.", "With spin–orbit coupling a gap in r²SCAN+rVV10 is usually too narrow, so it needn't be nearer the real one than the gap without."], "caution": "Some of these results are doubtful; see the notes after them.", "structure": {"cell": {"a": 6.089, "c": 19.733}, "sites": [["Rb", "3a", 0, 0, 0], ["K", "6c", 0, 0, 0.4128], ["Au", "9d", 0.5, 0, 0.5], ["P", "6c", 0, 0, 0.2498]], "relaxed_in": "r²SCAN+rVV10", "starting_structure": "a calculated one, made by putting other elements into a structure from the Materials Project or the Crystallography Open Database and relaxing it with the learned potential PET-OMat"}, "values": {"refractive_index_at_long_wavelengths": 2.86, "electronic_permittivity": 8.18, "refractive_index_at_589_nm": 3.77, "refractive_index_at_589_nm_by_polarisation": {"across c": 4.12, "along c": 2.97}, "birefringence_at_long_wavelengths": 0.371, "birefringence_at_589_nm": 1.157, "abbe_number": null, "onset_of_direct_absorption_at_1_per_μm_eV": 1.69, "onset_above_band_gap_eV": 0.03, "onset_of_direct_absorption_at_10_per_μm_eV": 2.15, "direct_absorption_at_589_nm_per_μm": 8.3, "efficiency_of_an_ideal_solar_cell_0.5_μm_thick_by_direct_absorption_percent": 28.4}, "ground_state": {"method": "r²SCAN+rVV10", "program": "dft", "energy_above_hull_meV_per_atom": 0, "magnetic_order": "none"}, "notes_on_the_results": {"notes": ["Every transition is moved up by 0.34 eV, which makes the least direct gap 1.66 eV, as in HSE06. That is also its band gap.", "The transition across r²SCAN+rVV10's least direct gap, at the zone-boundary point k = (0, 0, 1.5), is allowed: its Kane energy 2|p|²/m is 3.53 eV, as a mean over polarisations (5.3 across c and 0.00 along c). That is summed over the 2 transitions within about 0.03 eV of the lowest.", "Some polarisation reaches 1 per μm at 1.67 eV, and at 2.32 eV all of them do, a spread of 0.65 eV. By axis, it is first reached at 1.67 eV across c and 2.32 eV along c.", "Up to 9 eV, the mean ε₂, smoothed by 0.1 eV, has peaks of 11 at 3.1 eV and 9.0 at 4.0 eV.", "Light of 589 nm lies above the direct gap, so the index there is the real part of a complex one, which we haven't tested and which can change fast with the wavelength. The mean index doesn't rise from 656 nm to 486, where it is 3.53 and 3.39, so it has no Abbe number.", "Sunlight (AM1.5G) offers 23.8 mA/cm² above the band gap of 1.66 eV, of which a film 500 nm thick on a mirror, with no reflection at its front, absorbs 22.7. With only the radiative loss of a perfect absorber with that gap, a film's efficiency would be 28.4%.", "Spin–orbit coupling, which is left out, narrows the least direct gap by 0.24 eV, and may move the onsets by as much. The absorption at 589 nm could then be much stronger."]}, "run_times": {"this_property": ["HSE06 single point with band energies (8 atoms, 108 k-points, bands at 3 k-points): 44 s on 16 vCPUs (Intel Xeon).", "r²SCAN+rVV10 single point with independent-particle optics (8 atoms, 108 k-points, 86 bands, k·p interpolation between the k-points): 40 s on 4 vCPUs (Intel Xeon).", "r²SCAN+rVV10 single point with independent-particle optics (8 atoms, 108 k-points, 1 k-point for the optics, 13 empty bands): 16 s on 4 vCPUs (Intel Xeon).", "Together these used 15 vCPU-minutes."]}}